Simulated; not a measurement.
{"formula": "Fe3Co4", "space_group": "R-3m", "property": "magnetocrystalline anisotropy and orbital moments", "method": {"name": "r²SCAN with spin–orbit coupling, in the projected form, by second variation, summed by tetrahedra", "program": "dft", "known_error": "On 20 ferromagnetic metals in our tests, given their measured structures and orders, it had the measured easy direction for 16 and the anisotropy constant within a factor of two for 10, but another order can reverse its sign. r²SCAN has no unique form for spins that can tilt. On 60 random magnets with small cells, in the DFT code but with smearing, older PAW data and coarser k-meshes, the spin–orbit part in its multicollinear form, which we trust less, differed from the projected form's by a median of 21%, and had the other sign for 6. In the projected form, second variation came within 10% of self-consistent runs for 56 of the 58 of those that had both."}, "notes": ["The anisotropy is for 0 K, and includes the dipolar energy. We haven't tested the orbital moments against measurements.", "An element's sites are numbered as they come in the structure.", "The remaining notes are on the crystal's structure and ground state.", "r²SCAN puts the magnetic metals Cr, Fe and Co too low in energy beside many of their compounds, so one that has been made can seem unstable, most of all where that element is among its competing phases.", "r²SCAN can give a metal moments that are too large, or that the real one lacks, and can choose the wrong order."], "caution": "The crystal's structure or ground state is in some doubt; see the notes after the results.", "structure": {"cell": {"a": 4, "c": 17.171}, "sites": [["Fe", "3a", 0, 0, 0], ["Fe", "6c", 0, 0, 0.428], ["Co", "6c", 0, 0, 0.1418], ["Co", "6c", 0, 0, 0.2858]], "relaxed_in": "r²SCAN", "starting_structure": "a calculated one from the Alexandria database"}, "values": {"anisotropy_constant_MJ_per_m3": -0.28, "anisotropy_energy_meV_per_magnetic_atom": -0.02, "easy_plane_at_right_angles_to": "c", "direction_is_clear_of_the_k_point_error": true, "field_that_turns_it_out_of_the_plane_T": 0.3, "spin_magnetisation_T": 2.35, "orbital_moments_μB": {"spins along c": {"Fe1": 0.05, "Fe2": 0.052, "Co1": 0.072, "Co2": 0.064}, "spins along a": {"Fe1": 0.053, "Fe2": 0.052, "Co1": 0.075, "Co2": 0.066}}}, "ground_state": {"method": "r²SCAN", "program": "dft", "energy_above_hull_meV_per_atom": 21, "magnetic_order": "ferromagnetic"}, "notes_on_the_results": {"notes": ["Spin–orbit coupling is added to the collinear state by second variation. In r²SCAN the spin moments within atomic spheres are Fe1 3.05, Fe2 2.99, Co1 2.00, Co2 1.94 μB. The magnetic atoms are taken to be those of Fe1, Fe2, Co1 and Co2.", "The spins lie in the plane at right angles to c. Along c they cost 0.0201 meV per magnetic atom more, so K = −0.285 MJ/m³, to within about 0.017 from the k-points and how they are summed.", "In meV per magnetic atom, the energy along a less that along c is made of −0.0208 from spin–orbit coupling in second variation with smearing, −0.0002 from removing the smearing and +0.0008 from the dipolar fields between the atoms (without a sample's shape). Half the change in each element's spin–orbit energy is Fe −0.0165, Co −0.0041. That splits what two elements cause together equally between them, and would add up to the first part if second order were exact.", "Orbital moments are means over a site's atoms, projected on orthogonalised (Löwdin) atomic orbitals, in second variation, and positive where parallel to the atom's spin.", "As a magnet it has no easy axis, and so no magnetic hardness.", "The dipolar part is summed over the spin density of the run without spin–orbit coupling. It leaves out each atom's field on itself, taking an atom to be all the points that lie nearest to it.", "In its projected form, r²SCAN sees the spin density only along the direction that is being tested, so a tilt of the spins away from that direction has no exchange field.", "The finest k-mesh has 4,000 points. The directions' energies are summed on it by tetrahedra, which have no smearing but converge more slowly with the k-mesh. The density, the spin and orbital moments and the elements' shares have a Gaussian smearing of 0.1 eV. The PAW data and the cutoff, of 561 eV, are the defaults of the DFT code.", "The remaining notes are on the crystal's structure and ground state.", "Another structure of this formula, one from Alexandria in space group I4/mmm, lies 21 meV per atom below the crystal."]}, "run_times": {"this_property": ["r²SCAN single point (7 atoms, 500 k-points, spin-polarised): 16 s on 4 vCPUs (Intel Xeon).", "NumPy and SciPy, dipolar sum over the spin density: 4 s on 4 vCPUs (Intel Xeon).", "r²SCAN single point with force-theorem magnetic anisotropy, continued from the converged state (7 atoms, 500 k-points, 4,000-point k-mesh for the non-self-consistent bands, spin-polarised): 2.9 min on 4 vCPUs (Intel Xeon).", "Together these used 13 vCPU-minutes."]}}